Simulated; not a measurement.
{"formula": "Ba6N3Br2Cl", "space_group": "P-3m1", "property": "refractive index and optical absorption", "method": {"name": "r²SCAN+rVV10 by independent particles, moved to HSE06's gap, without excitons, local fields, phonons or spin–orbit coupling", "program": "dft", "known_error": "In our tests on 54 crystals with direct gaps over 1.2 eV, it missed the refractive index measured below the gap by 3% on average, while Abbe numbers were about a quarter too high, and absorption near the edge was often only half the measured."}, "notes": ["The onsets share the error of HSE06's gap. In our tests on 150 semiconductors to which it gave 1 to 4 eV, HSE06 missed the measured gap by 0.3 eV on average, and was up to about 1 eV too narrow in ionic ones.", "The remaining notes are on the crystal's structure and ground state.", "The gap in r²SCAN+rVV10 is typically 20 to 30% too narrow, by our tests."], "caution": "Some of these results are doubtful; see the notes after them.", "values": {"refractive_index_at_long_wavelengths": 2.19, "electronic_permittivity": 4.81, "refractive_index_at_589_nm": 2.37, "birefringence_at_long_wavelengths": 0.011, "birefringence_at_589_nm": 0.0, "abbe_number": null, "onset_of_direct_absorption_at_1_per_μm_eV": 2.39, "onset_above_band_gap_eV": 0.48, "onset_of_direct_absorption_at_10_per_μm_eV": 2.97, "direct_absorption_at_589_nm_per_μm": 0.19, "efficiency_of_an_ideal_solar_cell_0.5_μm_thick_by_direct_absorption_percent": 13.3}, "structure": {"cell": {"a": 4.098, "c": 23.329}, "sites": [["Ba", "2c", 0, 0, 0.2753], ["Ba", "2d", "1/3", "2/3", 0.0628], ["Ba", "2d", "1/3", "2/3", 0.599], ["N", "1a", 0, 0, 0], ["N", "2d", "1/3", "2/3", 0.3382], ["Br", "2d", "1/3", "2/3", 0.831], ["Cl", "1b", 0, 0, 0.5]], "relaxed_in": "r²SCAN+rVV10", "starting_structure": "a calculated one from the Materials Project"}, "ground_state": {"method": "r²SCAN+rVV10", "program": "dft", "energy_above_hull_meV_per_atom": 5, "magnetic_order": "none"}, "notes_on_the_results": {"notes": ["Every transition is moved up by 0.71 eV, which makes the least direct gap 1.91 eV, as in HSE06. That is also its band gap.", "The transition across r²SCAN+rVV10's least direct gap, at M, is weak: its Kane energy 2|p|²/m is 0.01 eV, as a mean over polarisations. No transition at that point up to 3.0 eV higher has a mean Kane energy of 1 eV.", "Direct absorption that is under 1 per μm, but can still matter in a thick piece, begins at the least direct gap of 1.91 eV.", "Some polarisation reaches 1 per μm at 2.31 eV, and at 2.61 eV all of them do, a spread of 0.31 eV. By axis, it is first reached at 2.31 eV across c and 2.61 eV along c.", "Light of 589 nm lies above the direct gap, so the index there is the real part of a complex one, which we haven't tested and which can change fast with the wavelength. The index rises by 0.1963 from 656 to 486 nm, for an Abbe number of 7.0, which doesn't count, since the crystal absorbs at or near those wavelengths.", "Sunlight (AM1.5G) offers 16.8 mA/cm² above the band gap of 1.91 eV, of which a film 500 nm thick on a mirror, with no reflection at its front, absorbs 9.1. With only the radiative loss of a perfect absorber with that gap, a film's efficiency would be 13.3%."]}, "run_times": {"this_property": ["HSE06 single point with band energies (12 atoms, 98 k-points, bands at 4 k-points): 45 s on 16 vCPUs (AMD EPYC).", "r²SCAN+rVV10 single point with independent-particle optics (12 atoms, 98 k-points, 139 bands, k·p interpolation between the k-points): 54 s on 4 vCPUs (Intel Xeon).", "r²SCAN+rVV10 single point with independent-particle optics (12 atoms, 98 k-points, 1 k-point for the optics, 49 empty bands): 36 s on 4 vCPUs (Intel Xeon).", "Together these used 18 vCPU-minutes."]}}